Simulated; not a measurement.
{"formula": "EuIBr", "space_group": "Pnma", "property": "refractive index and optical absorption", "method": {"name": "r²SCAN+rVV10 by independent particles, moved to HSE06's gap, without excitons, local fields, phonons or spin–orbit coupling", "program": "dft", "known_error": "We have no test on magnets, and in our tests on 54 other crystals with direct gaps over 1.2 eV, it missed the refractive index measured below the gap by 3% on average."}, "notes": ["Spin–orbit coupling, which is left out, narrows the band gap by an estimated 0.27 eV, and may move the onsets by as much.", "The onsets share the error of HSE06's gap. In our tests on three rock-salt chalcogenides of divalent europium, HSE06's gap was 1 to 1.5 eV narrower than the measured one, and we have no test on its other compounds.", "The remaining notes are on the crystal's structure and ground state.", "r²SCAN can make the volume of a compound of divalent Eu 5% too small.", "r²SCAN puts europium's filled 4f states too high, so the real gap may be much wider than r²SCAN's.", "With spin–orbit coupling a gap in r²SCAN+rVV10 is usually too narrow, so it needn't be nearer the real one than the gap without.", "r²SCAN+rVV10 can choose the wrong magnetic order, or give one to a crystal that really has none."], "caution": "Some of these results are doubtful; see the notes after them.", "structure": {"cell": {"a": 8.339, "b": 4.743, "c": 9.686}, "sites": [["Eu", "4c", 0.2265, 0.25, 0.1291], ["I", "4c", 0.4734, 0.25, 0.8327], ["Br", "4c", 0.3554, 0.25, 0.4356]], "relaxed_in": "r²SCAN+rVV10", "starting_structure": "a measured one from the Crystallography Open Database"}, "values": {"refractive_index_at_long_wavelengths": 2.02, "electronic_permittivity": 4.09, "refractive_index_at_589_nm": 2.08, "refractive_index_at_589_nm_by_polarisation": {"along a": 2.07, "along b": 2.09, "along c": 2.07}, "birefringence_at_long_wavelengths": 0.015, "birefringence_at_589_nm": 0.019, "abbe_number": 25, "onset_of_direct_absorption_at_1_per_μm_eV": 3.28, "onset_above_band_gap_eV": 0.18, "onset_of_direct_absorption_at_10_per_μm_eV": 4.3, "direct_absorption_at_589_nm_per_μm": 0, "efficiency_of_an_ideal_solar_cell_0.5_μm_thick_by_direct_absorption_percent": 2.2}, "ground_state": {"method": "r²SCAN+rVV10", "program": "dft", "energy_above_hull_meV_per_atom": 0, "magnetic_order": "ferromagnetic"}, "notes_on_the_results": {"notes": ["Every transition is moved up by 2.03 eV, which makes the least direct gap 3.11 eV, as in HSE06. That is also its band gap, to within 0.02 eV.", "The transition across r²SCAN+rVV10's least direct gap, at Γ, is weak: its Kane energy 2|p|²/m is 0.19 eV, as a mean over polarisations (0.16 along a, 0.28 along b and 0.13 along c). That is summed over the 22 transitions within about 0.03 eV of the lowest. No transition at that point up to 3.0 eV higher has a mean Kane energy of 1 eV.", "Some polarisation reaches 1 per μm at 3.21 eV, and at 3.41 eV all of them do, a spread of 0.21 eV. By axis, it is first reached at 3.35 eV along a, 3.21 eV along b and 3.41 eV along c.", "Up to 10 eV, the mean ε₂, smoothed, has peaks of 1.6 at 4.5 eV and 9.5 at 8.3 eV.", "Sunlight (AM1.5G) offers 1.3 mA/cm² above the band gap of 3.10 eV, of which a film 500 nm thick on a mirror, with no reflection at its front, absorbs 0.9. With only the radiative loss of a perfect absorber with that gap, a film's efficiency would be 2.2%. That is as uncertain as the absorption near the edge.", "The shift exceeds the gap that it corrects, so the strength of the absorption near the edge is uncertain. Where that absorption is strong, the index is uncertain too, even at long wavelengths. In a magnet one shift for all transitions is crude, and those within an ion's own shell, which colour many such crystals, are missing. If p, d or f levels of I form a band edge, spin–orbit coupling mixes them, which can brighten a weak or forbidden transition, though not one that parity forbids, and can shrink the spread between polarisations. r²SCAN+rVV10 misplaces the f levels of Eu, so the transitions from or to them are unreliable."]}, "run_times": {"this_property": ["HSE06 single point with band energies (12 atoms, 45 k-points, bands at 8 k-points, spin-polarised): 77 s on 16 vCPUs (AMD EPYC).", "r²SCAN+rVV10 single point with independent-particle optics, 2 runs (12 atoms, 112 k-points, spin-polarised): 60 s (1 k-point for the optics, 68 empty bands) and 9.5 min (115 empty bands) on 16 vCPUs (AMD EPYC).", "Together these used 3.1 vCPU-hours."]}}